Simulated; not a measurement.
{"formula": "InMoO4", "space_group": "P-3m1", "property": "surface energy and band edges", "of": {"face": "(1 0 -1 2)", "termination": "O, with O at 0.99 Å beneath it as cut"}, "method": {"name": "r²SCAN+U (U = 2.7 eV on Mo) on a slab, with HSE06 for the band edges that are marked so", "program": "dft", "known_error": "In our tests on ten faces, ionisation energies were on average 0.4 eV off in HSE06 and 0.8 in r²SCAN, and up to 1.1 and 1.7 too low (MgO), and seven faces' affinities 0.3 and 0.4 eV off on average, and up to 0.9 and 1.2; the surface energy is untested. No slab in those tests had a U."}, "notes": ["The cut isn't flat, but goes round some atoms.", "With a U, the d or f electrons at a face may have several states, and no other was sought.", "The slab is bare and stoichiometric. A learned potential (PET-OMat) chose its cut and starting positions, from which r²SCAN+U relaxed it, with its middle held. A reconstruction may have been missed.", "The remaining notes are on the crystal's structure and ground state.", "In our tests on oxides, the gap in r²SCAN with a U missed measured ones by 0.5 eV on average, and was about as often too wide as too narrow."], "caution": "Some of these results are doubtful; see the notes after them.", "values": {"surface_energy_J_per_m2": 0.28, "ionisation_energy_eV": 7.01, "electron_affinity_eV": 3.59, "ionisation_energy_hse06_eV": 7.43, "electron_affinity_hse06_eV": 3.34, "gap_at_face_eV": 3.42, "tensile_surface_stress_averaged_over_directions_N_per_m": 0.2, "outer_atoms_move_out_from_slab_middle_A": {"O": -0.17}}, "structure": {"cell": {"a": 5.861, "c": 7.31}, "sites": [["In", "1a", 0, 0, 0], ["In", "1b", 0, 0, 0.5], ["Mo", "2d", "1/3", "2/3", 0.2462], ["O", "2d", "1/3", "2/3", 1.0111], ["O", "6i", 0.1665, 0.8335, 0.3221]], "relaxed_in": "r²SCAN+U (U = 2.7 eV on Mo)", "starting_structure": "a calculated one from the Open Quantum Materials Database", "slab": {"atoms": 72, "thickness_A": 17.8, "surface_cell": {"a": 5.86, "b": 12.51, "gamma": 90.0}}}, "ground_state": {"method": "r²SCAN+U", "program": "dft", "energy_above_hull_meV_per_atom": 157, "magnetic_order": "none"}, "notes_on_the_results": {"notes": ["The surface stress isn't converged with thickness: a thinner slab gives 0.5 N/m.", "The cut breaks 8.2 In–O (2.13 to 2.90 Å) bonds per nm², besides 5.5 In–O (3.38 Å) contacts, for the two new faces together.", "The remaining notes are on the crystal's structure and ground state.", "Another structure of this formula, one from Alexandria in space group Cmmm, lies 149 meV per atom below the crystal."]}, "run_times": {"this_property": ["The learned potential PET-OMat, first guess at the structure, which DFT may not use (12 atoms): 10 s on 4 vCPUs (AMD EPYC).", "The learned potential PET-OMat, screening and relaxations of candidate slabs, 4 runs (at most 128 atoms): from 2.7 min (1 face) to 12 min (12 faces) on 16 vCPUs (AMD EPYC), summing to 22 min.", "r²SCAN+U relaxation in a fixed cell, 6 runs (6 k-points, cell with vacuum): from 27 s (48 atoms, 5 steps) to 1.7 min (72 atoms, 7 steps) on 16 vCPUs, summing to 6.5 min.", "r²SCAN+U single point, 8 runs (cell with vacuum): from 7 s (48 atoms, 6 k-points) to 77 s (96 atoms, 8 k-points) on 16 vCPUs, summing to 4.3 min.", "r²SCAN+U single point, 6 runs: from 8 s (12 atoms, 72 k-points) to 33 s (48 atoms, 3 k-points, cell with vacuum) on 4 vCPUs, summing to 93 s.", "r²SCAN+U single point with band energies, 3 runs (72 atoms, 8 k-points, bands at 18 k-points, cell with vacuum): 42 s to 1.8 min each on 16 vCPUs, summing to 3.7 min.", "r²SCAN+U single point with band energies (12 atoms, 36 k-points, bands at 1 k-point): 3 s on 4 vCPUs (Intel Xeon).", "HSE06 single point with band energies (12 atoms, 36 k-points, bands at 3 k-points): 20 s on 16 vCPUs (Intel Xeon).", "HSE06 single point, 3 runs (48 atoms, cell with vacuum): from 29 s (3 k-points) to 1.9 min (6 k-points) on 16 vCPUs, summing to 3.3 min.", "Together these used 11 vCPU-hours.", "These runs were for 4 cuts of its faces together."]}}